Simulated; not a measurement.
{"formula": "AuInSe2", "space_group": "C2", "property": "orbital make-up of the electronic states", "method": {"name": "r²SCAN+rVV10, with Löwdin's projections of the states", "program": "our DFT code", "known_error": "In our tests on 61 crystals, our DFT code and VASP agreed within 0.05 eV on a centre and 1 point on a share nine times in ten, but another choice of orbitals often changes a share by 10 to 60% of itself, and typically moves a centre by 0.1 eV, or by 0.3 for an early metal's d and 0.7 for a metal's p."}, "notes": ["Our DFT code projects the states on free atoms' orbitals, made orthogonal by Löwdin's method, and our own script averages over energy, so counts and shares are approximate.", "A shell's centre is the mean energy of the middle 80% of its filled states, over all its element's atoms, and its marks are the means around their 10% and 90% points. Its count includes its share of the bonds, so a formally empty shell has one too.", "Energies are from the valence-band top, and states are counted down to −12 eV, or −17 for In 5s, In 5p and Se 4p. A shell may have gaps between its marks, so its centre is a mean and needn't be a level. Weight in a distant band can pull a mark far out, and the centre too.", "The shares of the highest filled and the lowest empty state are means over any states that are degenerate with them. Those within 0.3 eV can differ, since a flatter band nearby can outweigh that state.", "The rest of the states lies in shells that aren't named, such as most elements' outer s, or in no orbital, as between the atoms. Most metals' empty p shells aren't projected on, so their neighbours' counts and shares take in part of that weight.", "These states are calculated without spin–orbit coupling, which would split Au 5d, In 5p and Se 4p.", "The remaining notes are on the crystal's structure and ground state.", "The gap in r²SCAN+rVV10 is typically 20 to 30% too narrow, by our tests."], "caution": "The crystal's structure or ground state is in some doubt; see the notes after the results.", "values": {"filled_shells": {"Au 5d": {"electrons_per_atom": 9.6, "centre_eV": -2.51, "lower_mark_eV": -4.2, "upper_mark_eV": -1.1}, "In 5s": {"electrons_per_atom": 1.1, "centre_eV": -5.49, "lower_mark_eV": -11.4, "upper_mark_eV": -2.2}, "In 5p": {"electrons_per_atom": 1.6, "centre_eV": null, "lower_mark_eV": null, "upper_mark_eV": -0.9}, "Se 4p": {"electrons_per_atom": 4.5, "centre_eV": -2.46, "lower_mark_eV": -5.3, "upper_mark_eV": -0.5}}, "shares_within_0.3_eV_of_the_valence_band_top_percent": {"Se 4p": 66, "Au 5d": 20, "In 5p": 3, "In 5s": 1, "the rest": 10}, "shares_within_0.3_eV_of_the_conduction_band_bottom_percent": {"Se 4p": 37, "In 5s": 29, "Au 5d": 9, "In 5p": 8, "the rest": 18}, "shares_of_the_highest_filled_state_percent": {"Se 4p": 66, "Au 5d": 22, "In 5p": 5, "the rest": 8}, "shares_of_the_lowest_empty_state_percent": {"Se 4p": 39, "In 5s": 21, "Au 5d": 15, "In 5p": 5, "the rest": 20}}, "structure": {"cell": {"a": 5.088, "b": 6.443, "c": 6.415, "beta": 91.48}, "sites": [["Au", "2a", 0, 0, 0], ["In", "2b", 0, 0.7433, 0.5], ["Se", "4c", 0.1688, 0.4384, 0.2577]], "relaxed_in": "r²SCAN+rVV10", "starting_structure": "a calculated one from the Alexandria database"}, "ground_state": {"method": "r²SCAN+rVV10", "program": "our DFT code", "energy_above_hull_meV_per_atom": 64, "magnetic_order": "none"}, "notes_on_the_results": {"notes": ["Part of In 5p lies far down, among the s bands, which pull its lower mark down to −12.8 eV, and can pull its centre too, which comes out at −4.96 eV, so neither is given as a value.", "The remaining notes are on the crystal's structure and ground state.", "Another structure of this formula, one from OQMD in space group I-42m, lies 49 meV per atom below the crystal."]}, "run_times": {"this_property": ["Our DFT code, r²SCAN+rVV10 single point with density of states (4 atoms, 196 k-points, 1,764-point k-mesh for the density of states): 26 s on 16 vCPUs (Intel Xeon)."]}}